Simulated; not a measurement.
{"formula": "La4NiAl12", "space_group": "Im-3m", "property": "relaxed structure and formation energy", "method": {"name": "r²SCAN", "program": "dft", "known_error": "On alloys and other crystals with few anions or none in our tests, it missed measured formation enthalpies by 0.05 eV per atom and volumes by 1.5% on average. Its competing phases and elements may have used any of our builds. Put on one zero, their energies agreed within 0.13 meV per atom in nine of ten, but about one magnetic run in fifty ended in another state."}, "notes": ["A learned potential took the relaxation's first steps, and DFT finished it. No distortion of lower symmetry was looked for, except any that an order of spins or orbitals brings, so the crystal may be unstable against one.", "The hull is built from a list of measured and predicted phases of these elements, in the same method. Most of those were relaxed by a learned potential and then loosely by DFT, which in a few left the potential's cell as it was.", "In our tests the cohesive energies of 22 transition metals missed by 0.4 eV per atom on average, and a compound carries its elements' errors in proportion.", "The states at the Fermi level are averaged over about 0.1 eV.", "A label such as Al1 counts that element's sites, in the structure's order.", "The formation energy is relative to double hcp La, ferromagnetic fcc Ni and fcc Al.", "Our list of phases has no other structure of this formula, so none was compared."], "structure": {"cell": {"a": 8.888}, "sites": [["La", "8c", 0.25, 0.25, 0.25], ["Ni", "2a", 0, 0, 0], ["Al", "12d", 0.25, 0, 0.5], ["Al", "12e", 0.285, 0, 0]], "relaxed_in": "r²SCAN", "before_relaxation": {"source": "a guess, made by putting other elements into a known structure and scaling its cell", "space_group": "Im-3m", "cell": {"a": 8.892}, "sites": [["La", "8c", 0.25, 0.25, 0.25], ["Ni", "2a", 0, 0, 0], ["Al", "12d", 0.25, 0, 0.5], ["Al", "12e", 0.2835, 0, 0]]}}, "values": {"formation_energy_eV_per_atom": -0.414, "energy_above_hull_meV_per_atom": 114, "cohesive_energy_eV_per_atom": 4.15, "band_gap_eV": 0.0, "states_at_fermi_level_per_eV_per_atom": 0.28, "unenhanced_sommerfeld_coefficient_mJ_per_K2_per_mol_of_atoms": 0.65, "density_g_per_cm3": 4.44, "volume_Å3_per_atom": 20.65, "magnetic_order": "none", "dimensions_of_bonding": 3, "is_polar": false, "nearest_neighbours_Å": {"Ni–Al": 2.53, "Al–Al": 2.93, "La–Al": 3.14}, "neighbours": {"La": "12 Al (6 at 3.14 and 6 at 3.16 Å) [cuboctahedron]", "Ni": "6 Al at 2.53 Å [octahedron]", "Al1": "8 Al (4 at 2.93 and 4 at 3.14 Å) and 4 La at 3.14 Å [cuboctahedron]", "Al2": "1 Ni at 2.53 Å, 4 Al at 2.93 Å and 4 La at 3.16 Å"}, "shortest_distances_of_other_pairs_Å": {"La–Ni": 3.85}, "lowest_mixture_of_other_formulas": [{"formula": "LaAl3", "space_group": "P6_3/mmc", "share_of_atoms": 0.588, "formation_energy_eV_per_atom": -0.481, "structure_is_from": "the Materials Project"}, {"formula": "LaNi2Al5", "space_group": "Immm", "share_of_atoms": 0.235, "formation_energy_eV_per_atom": -0.636, "structure_is_from": "the Materials Project"}, {"formula": "LaAl2", "space_group": "Fd-3m", "share_of_atoms": 0.176, "formation_energy_eV_per_atom": -0.541, "structure_is_from": "the Materials Project"}], "energy_above_that_mixture_meV_per_atom": 114}, "notes_on_the_results": {"notes": ["No moments survive from a start with parallel spins."]}, "run_times": {"relaxation_and_ground_state": ["The learned potential PET-OMat, first guess at the structure, which DFT may not use (17 atoms): 12 s on 4 vCPUs (AMD EPYC).", "r²SCAN single point, 4 runs (17 atoms): from 10 s (5×5×5 k-mesh, light settings) to 15 s (5×5×5 k-mesh, spin-polarised, light settings) on 4 vCPUs (AMD EPYC), summing to 52 s.", "r²SCAN relaxation (17 atoms, 5×5×5 k-mesh, 4 steps): 8 s on 16 vCPUs (AMD EPYC).", "r²SCAN single point with band energies (17 atoms, 5×5×5 k-mesh, bands at 47 k-points): 10 s on 16 vCPUs (AMD EPYC).", "Together these used 9.1 vCPU-minutes."]}}